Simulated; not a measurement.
{"material": "amorphous Si₀.₆Al₀.₄O₁.₈ on monolayer WSe₂", "family": "amorphous insulators on monolayer channels", "design": {"channel": "WSe2", "host": "Si", "guest": "Al", "share": 0.4, "nitrogen": 0}, "what": "one periodic stack of amorphous Si₀.₆Al₀.₄O₁.₈ and monolayer WSe₂, with two interfaces", "formula": "Al20W12H8O94Se24Si30", "method": "A stack is periodic, with one perfect trigonal prismatic sheet of 12 formula units between the two faces of a film of the insulator. The film was melted and quenched alone by the learned potential PET-MAD, with every mass set to 25 u, and four hydrogens on each face, which extra anions balance (two H₂O in an oxide). Restraints kept it within 21 Å, the anions apart, and each hydrogen on an anion near its face. That potential, with D3's dispersion, laid the sheet on the film and set the stack's height. Then r²SCAN+rVV10 relaxed its atoms for up to about eight steps at Γ, and r²SCAN at one other k-point lined up the sheet and the film's middle by the potentials at their atoms. The insulator's edges are medians over 6 cells of the glass alone, which PET-MAD quenched and r²SCAN relaxed. They are from PBE0 with 1/ε∞ of exact exchange, in one snapshot of PET-MAD's zero-point and 300 K vibrations. The sheet is cut from the 2H crystal, as r²SCAN+rVV10 relaxes that. Its edges are the free sheet's in HSE06, each moved as spin–orbit coupling moves r²SCAN's. The code is our DFT code, but for the crystal, the spin–orbit shifts and the glass's ε∞, which are VASP's.", "check_against_measurements": {"summary": "This method failed its check, against 20 barriers for holes by photoemission on MoS₂ and WS₂ of one or more layers. A change of insulator was 1.31 eV off (root mean square), where 0.5 was allowed and predicting no change gives 1.28. The values were 1.0 eV off, and the worst, one each of TiO₂ and ZnO, 2.5 eV. Three changes of channel on silica were 0.95 eV off, against 0.57. Six conduction edges by internal photoemission were from 0.4 eV too low to 1.4 eV too high. These figures are from before hydrogen was tethered to the anions in the melt. The channel's gap, which the barrier for electrons subtracts, is unchecked, as are the density, the permittivity and the bonds.", "properties": {}}, "caveats": ["The barriers rest on the dipoles of the film's faces, which the potential and the assumed amount of hydrogen set, and the standard errors leave that out. The potential feels no long-range field, and nothing keeps a film unpolarised. So a stack's barriers are for the film's middle, between faces whose own can differ by 2 eV. An insulator that is grown on a sheet may meet it quite differently, and its screening of the sheet's gap isn't included.", "A stack has a gap if r²SCAN gives it over 0.3 eV at its one k-point. The others are averaged in, and the mean is unsound if they are the majority.", "By our own rule, a cell is partly crystallised if its cations' strongest Bragg peak is over half a perfect crystal's. Glassy ones have 0.15 to 0.4 of it, and some lie between.", "The hybrid's gaps of these glasses can miss those of real films by about 2 eV either way. Silica's is 9.9 eV against a measured 8.9 (Afanas'ev and Stesmans, 2000).", "The quick quench leaves defects in some films, such as molecules of water, or silicon with under four anions."], "against_photoemission": "This very pair wasn't compared. In the check's SiO₂ on multilayer WSe₂, the insulator's conduction edge over the channel's valence edge is 0.41 eV below one group's measured value. This design may miss by another amount.", "this_stack": {"electron_barrier_ev": 1.22, "hole_barrier_ev": 5.722, "r2scan_gap_at_one_k_point_ev": 2.295}, "mean_of_all_stacks": {"electron_barrier_ev": 1.745, "hole_barrier_ev": 5.201, "percent_with_a_gap": 100.0}, "partly_crystallised": false, "strongest_bragg_peak_of_the_cations": 0.332, "closest_pair_across_without_hydrogen": {"atoms": "Se–O", "angstrom": 2.99}, "hydrogens_on_no_anion": 0, "oxygens_with_two_or_more_hydrogens": 0, "silicons_with_under_four_anions": 0, "quench_ps": 14.1, "structure_from_learned_potential": {"lattice_angstrom": [[11.424, 0.0, 0.0], [-5.712, 9.894, 0.0], [0.0, 0.0, 28.635]], "sites_fractional": [["W", 0.1691, 0.6629, 0.0619], ["Se", 0.8366, 0.3298, 0.0043], ["Se", 0.8374, 0.3314, 0.1206], ["W", 0.3374, 0.9986, 0.062], ["Se", 0.003, 0.6639, 0.0041], ["Se", 0.0031, 0.663, 0.1202], ["W", 0.1706, 0.1642, 0.0627], ["Se", 0.8374, 0.8311, 0.0049], ["Se", 0.8372, 0.8293, 0.1212], ["W", 0.337, 0.4968, 0.0624], ["Se", 0.0034, 0.1631, 0.0048], ["Se", 0.005, 0.1655, 0.1209], ["W", 0.5036, 0.8298, 0.0624], ["Se", 0.1703, 0.4965, 0.0041], ["Se", 0.1707, 0.498, 0.1204], ["W", 0.5035, 0.3306, 0.0625], ["Se", 0.1701, 0.9973, 0.0045], ["Se", 0.1705, 0.9969, 0.1204], ["W", 0.6706, 0.6637, 0.0626], ["Se", 0.3369, 0.3299, 0.0043], ["Se", 0.3372, 0.3309, 0.1209], ["W", 0.8392, 0.9969, 0.0636], ["Se", 0.5042, 0.6639, 0.0043], ["Se", 0.5034, 0.6633, 0.1204], ["W", 0.6706, 0.1653, 0.0628], ["Se", 0.338, 0.8312, 0.0042], ["Se", 0.3349, 0.8306, 0.119], ["W", 0.8363, 0.4969, 0.0623], ["Se", 0.5049, 0.1649, 0.0044], ["Se", 0.503, 0.164, 0.1206], ["W", 0.003, 0.83, 0.0627], ["Se", 0.6699, 0.497, 0.0042], ["Se", 0.6699, 0.4968, 0.1206], ["W", 0.0039, 0.3309, 0.0625], ["Se", 0.6737, 0.9979, 0.0063], ["Se", 0.6703, 0.9975, 0.1206], ["O", 0.9127, 0.3256, 0.5151], ["Si", 0.4104, 0.8744, 0.4551], ["O", 0.2532, 0.542, 0.542], ["O", 0.4686, 0.8283, 0.2122], ["Si", 0.0155, 0.9558, 0.2693], ["O", 0.7247, 0.5638, 0.4141], ["O", 0.6678, 0.1447, 0.5156], ["O", 0.9427, 0.2285, 0.4278], ["Si", 0.1493, 0.3833, 0.6775], ["O", 0.0715, 0.043, 0.8974], ["O", 0.5804, 0.9339, 0.4503], ["O", 0.3877, 0.2254, 0.7088], ["O", 0.3772, 0.7618, 0.2891], ["Si", 0.7736, 0.2541, 0.5511], ["O", 0.5569, 0.0208, 0.9185], ["O", 0.7403, 0.3694, 0.5677], ["Si", 0.7716, 0.5036, 0.539], ["Si", 0.4133, 0.1486, 0.4773], ["O", 0.2616, 0.9021, 0.6799], ["Si", 0.3602, 0.1557, 0.5776], ["O", 0.0492, 0.8049, 0.6249], ["Si", 0.8639, 0.2643, 0.3892], ["O", 0.9559, 0.3725, 0.3501], ["O", 0.3673, 0.7675, 0.4973], ["Si", 0.8028, 0.4646, 0.6845], ["Al", 0.5686, 0.2943, 0.3059], ["O", 0.2981, 0.5488, 0.4472], ["O", 0.9558, 0.9713, 0.8139], ["O", 0.009, 0.5516, 0.2808], ["O", 0.5229, 0.265, 0.4457], ["O", 0.6719, 0.3935, 0.3547], ["O", 0.6502, 0.8722, 0.6446], ["Si", 0.8116, 0.164, 0.8344], ["O", 0.3837, 0.9101, 0.8489], ["O", 0.7636, 0.7859, 0.5124], ["Al", 0.6377, 0.944, 0.3899], ["O", 0.6686, 0.8616, 0.737], ["O", 0.1304, 0.6363, 0.5957], ["Al", 0.2018, 0.6042, 0.4169], ["Si", 0.6303, 0.659, 0.5343], ["O", 0.5804, 0.4171, 0.2676], ["O", 0.5171, 0.1208, 0.676], ["O", 0.0322, 0.9843, 0.5142], ["Si", 0.8283, 0.7039, 0.7285], ["Si", 0.2265, 0.1706, 0.7041], ["O", 0.248, 0.8922, 0.3289], ["Al", 0.7698, 0.8092, 0.6296], ["O", 0.6557, 0.0345, 0.8352], ["Al", 0.6858, 0.5869, 0.2666], ["O", 0.2877, 0.0003, 0.5961], ["Al", 0.3207, 0.8251, 0.2408], ["O", 0.156, 0.9189, 0.8092], ["Al", 0.8436, 0.2209, 0.6548], ["Si", 0.4086, 0.9821, 0.7048], ["O", 0.1609, 0.4895, 0.7164], ["O", 0.8633, 0.1894, 0.781], ["O", 0.3276, 0.7842, 0.4102], ["O", 0.7561, 0.6561, 0.3234], ["O", 0.7968, 0.1919, 0.5976], ["O", 0.2326, 0.3107, 0.6929], ["Si", 0.6302, 0.9298, 0.6969], ["O", 0.9103, 0.9486, 0.3073], ["O", 0.8732, 0.9229, 0.5886], ["O", 0.8283, 0.3374, 0.6944], ["O", 0.6704, 0.2749, 0.773], ["Al", 0.7469, 0.8266, 0.3188], ["O", 0.9085, 0.1335, 0.8675], ["O", 0.8016, 0.8832, 0.8906], ["Al", 0.913, 0.4361, 0.4682], ["O", 0.3988, 0.0016, 0.7585], ["O", 0.838, 0.0397, 0.5075], ["Si", 0.2415, 0.588, 0.5944], ["O", 0.7051, 0.6564, 0.7657], ["O", 0.4958, 0.6285, 0.5084], ["O", 0.996, 0.0237, 0.2211], ["O", 0.6291, 0.7099, 0.267], ["O", 0.3919, 0.0001, 0.4639], ["O", 0.6689, 0.9429, 0.2877], ["Si", 0.546, 0.7995, 0.5984], ["O", 0.7843, 0.7295, 0.6766], ["O", 0.3764, 0.0039, 0.2539], ["O", 0.6459, 0.5295, 0.542], ["Al", 0.5376, 0.7967, 0.2643], ["O", 0.5095, 0.946, 0.3552], ["O", 0.5909, 0.8957, 0.5551], ["O", 0.7873, 0.4715, 0.4856], ["Si", 0.8819, 0.9313, 0.5326], ["O", 0.8985, 0.5383, 0.6402], ["Al", 0.008, 0.6744, 0.2448], ["Al", 0.2696, 0.6129, 0.7538], ["O", 0.9661, 0.8368, 0.7426], ["O", 0.4523, 0.1739, 0.5326], ["Si", 0.774, 0.5619, 0.3621], ["O", 0.2129, 0.4687, 0.6292], ["O", 0.3898, 0.7181, 0.6093], ["O", 0.7326, 0.0923, 0.6963], ["O", 0.9108, 0.632, 0.5583], ["Si", 0.9376, 0.0082, 0.8668], ["O", 0.4492, 0.2598, 0.6181], ["O", 0.1739, 0.6144, 0.3558], ["Si", 0.3488, 0.6138, 0.4973], ["O", 0.4086, 0.1704, 0.3252], ["Al", 0.96, 0.2122, 0.4864], ["O", 0.6175, 0.7013, 0.5904], ["O", 0.1458, 0.0964, 0.7507], ["O", 0.9284, 0.5899, 0.3614], ["Al", 0.6618, 0.9946, 0.5069], ["Si", 0.2965, 0.0335, 0.3026], ["O", 0.7999, 0.2942, 0.8519], ["O", 0.4739, 0.8846, 0.695], ["O", 0.1604, 0.059, 0.6613], ["O", 0.6202, 0.1803, 0.2837], ["O", 0.003, 0.2607, 0.6652], ["O", 0.82, 0.585, 0.2284], ["O", 0.1152, 0.2422, 0.5001], ["O", 0.6782, 0.4448, 0.8392], ["O", 0.1742, 0.0509, 0.2839], ["Al", 0.7662, 0.2219, 0.7438], ["Si", 0.0161, 0.5327, 0.3352], ["Si", 0.0607, 0.9552, 0.7798], ["Si", 0.5267, 0.0319, 0.8628], ["O", 0.7489, 0.12, 0.3668], ["O", 0.5381, 0.1792, 0.8544], ["Si", 0.5014, 0.2545, 0.6702], ["O", 0.8508, 0.5738, 0.7256], ["O", 0.2301, 0.722, 0.7767], ["O", 0.2403, 0.1825, 0.5612], ["O", 0.165, 0.7419, 0.2172], ["O", 0.2651, 0.1347, 0.4721], ["Si", 0.1863, 0.9414, 0.6407], ["O", 0.9885, 0.8068, 0.2606], ["Al", 0.6397, 0.0635, 0.3143], ["Al", 0.6723, 0.3926, 0.4257], ["O", 0.4192, 0.6175, 0.7645], ["O", 0.6854, 0.8332, 0.3735], ["Si", 0.1651, 0.1384, 0.5111], ["Si", 0.0014, 0.6546, 0.6053], ["O", 0.6421, 0.3957, 0.6753], ["Al", 0.3339, 0.8092, 0.3454], ["Al", 0.2856, 0.8813, 0.7994], ["O", 0.0627, 0.5566, 0.4497], ["Si", 0.6703, 0.302, 0.8289], ["O", 0.797, 0.3343, 0.4223], ["Al", 0.5866, 0.7046, 0.7618], ["H", 0.4769, 0.0735, 0.2578], ["H", 0.0734, 0.0578, 0.2009], ["H", 0.5203, 0.8769, 0.185], ["H", 0.777, 0.4901, 0.2206], ["H", 0.8046, 0.8016, 0.8954], ["H", 0.1353, 0.0253, 0.8812], ["H", 0.6026, 0.9699, 0.9219], ["H", 0.695, 0.5033, 0.8127]]}, "structure_after_r2scan": {"lattice_angstrom": [[11.424, 0.0, 0.0], [-5.712, 9.894, 0.0], [0.0, 0.0, 28.635]], "sites_fractional": [["W", 0.1664, 0.6549, 0.0617], ["Se", 0.8333, 0.3214, 0.0035], ["Se", 0.834, 0.3227, 0.1206], ["W", 0.3347, 0.9902, 0.0618], ["Se", 1.0, 0.6554, 0.0035], ["Se", 1.0, 0.6542, 0.1201], ["W", 0.1672, 0.1558, 0.0622], ["Se", 0.8346, 0.8222, 0.0042], ["Se", 0.8345, 0.821, 0.1213], ["W", 0.3337, 0.4886, 0.0621], ["Se", 0.0004, 0.1551, 0.0039], ["Se", 0.0018, 0.1571, 0.1208], ["W", 0.5, 0.8212, 0.0622], ["Se", 0.1669, 0.4881, 0.0036], ["Se", 0.1671, 0.4892, 0.1204], ["W", 0.4999, 0.3216, 0.0623], ["Se", 0.1673, 0.9889, 0.0039], ["Se", 0.1677, 0.9889, 0.1205], ["W", 0.6677, 0.6559, 0.0624], ["Se", 0.3337, 0.3219, 0.0037], ["Se", 0.3336, 0.3222, 0.1207], ["W", 0.8364, 0.9884, 0.063], ["Se", 0.5008, 0.6555, 0.0038], ["Se", 0.5003, 0.6547, 0.1206], ["W", 0.6669, 0.1566, 0.0623], ["Se", 0.3343, 0.8226, 0.0035], ["Se", 0.3317, 0.822, 0.1191], ["W", 0.8336, 0.4884, 0.0619], ["Se", 0.5012, 0.1568, 0.0036], ["Se", 0.5002, 0.1555, 0.1209], ["W", 0.0005, 0.8216, 0.0623], ["Se", 0.6665, 0.4887, 0.0039], ["Se", 0.6669, 0.4883, 0.1203], ["W", 0.0002, 0.322, 0.0621], ["Se", 0.6702, 0.9889, 0.0056], ["Se", 0.6681, 0.9894, 0.1204], ["O", 0.9142, 0.3292, 0.5155], ["Si", 0.4119, 0.8773, 0.4552], ["O", 0.258, 0.5441, 0.5417], ["O", 0.4724, 0.8404, 0.2128], ["Si", 0.0162, 0.957, 0.2731], ["O", 0.7273, 0.5676, 0.4151], ["O", 0.6693, 0.148, 0.516], ["O", 0.9448, 0.2342, 0.4288], ["Si", 0.1515, 0.3821, 0.6771], ["O", 0.0545, 0.0294, 0.8996], ["O", 0.5818, 0.9373, 0.451], ["O", 0.3941, 0.229, 0.7092], ["O", 0.3793, 0.7707, 0.2894], ["Si", 0.7754, 0.2579, 0.5514], ["O", 0.5533, 0.0245, 0.9171], ["O", 0.7402, 0.3719, 0.568], ["Si", 0.772, 0.5057, 0.5389], ["Si", 0.4153, 0.1519, 0.4773], ["O", 0.2657, 0.8978, 0.6776], ["Si", 0.3629, 0.158, 0.5775], ["O", 0.0515, 0.8067, 0.6244], ["Si", 0.8662, 0.268, 0.3894], ["O", 0.958, 0.3771, 0.3507], ["O", 0.3679, 0.7702, 0.4975], ["Si", 0.8091, 0.4658, 0.6846], ["Al", 0.5722, 0.3004, 0.3059], ["O", 0.3002, 0.5526, 0.4465], ["O", 0.958, 0.9771, 0.8125], ["O", 0.0054, 0.5524, 0.2808], ["O", 0.5247, 0.2671, 0.4453], ["O", 0.6738, 0.3987, 0.3555], ["O", 0.6522, 0.8729, 0.6451], ["Si", 0.8062, 0.1591, 0.8343], ["O", 0.3796, 0.9053, 0.8475], ["O", 0.7679, 0.7899, 0.5127], ["Al", 0.6386, 0.9479, 0.3903], ["O", 0.6741, 0.8632, 0.7376], ["O", 0.1337, 0.6404, 0.5934], ["Al", 0.2034, 0.6075, 0.4163], ["Si", 0.6328, 0.6629, 0.5338], ["O", 0.5833, 0.4238, 0.2687], ["O", 0.5173, 0.1183, 0.6752], ["O", 0.0351, 0.9883, 0.515], ["Si", 0.8303, 0.7051, 0.7278], ["Si", 0.2326, 0.1729, 0.7035], ["O", 0.2506, 0.901, 0.3319], ["Al", 0.7713, 0.8104, 0.6296], ["O", 0.6498, 0.0308, 0.833], ["Al", 0.6871, 0.5935, 0.2669], ["O", 0.2902, 0.0012, 0.5946], ["Al", 0.3212, 0.8297, 0.2399], ["O", 0.1534, 0.9172, 0.8076], ["Al", 0.8473, 0.2216, 0.655], ["Si", 0.4098, 0.9798, 0.7043], ["O", 0.1648, 0.4857, 0.7172], ["O", 0.8637, 0.188, 0.7814], ["O", 0.3304, 0.7874, 0.4102], ["O", 0.7556, 0.66, 0.3242], ["O", 0.8004, 0.1963, 0.5977], ["O", 0.2394, 0.3122, 0.6899], ["Si", 0.6343, 0.931, 0.6978], ["O", 0.9102, 0.9506, 0.3108], ["O", 0.8749, 0.9264, 0.5891], ["O", 0.8356, 0.3396, 0.6949], ["O", 0.6703, 0.2739, 0.7712], ["Al", 0.7443, 0.831, 0.3195], ["O", 0.8993, 0.1255, 0.8679], ["O", 0.7877, 0.8692, 0.8841], ["Al", 0.9141, 0.4384, 0.4678], ["O", 0.3945, 0.0008, 0.7574], ["O", 0.8398, 0.0436, 0.5086], ["Si", 0.2431, 0.5898, 0.5938], ["O", 0.7073, 0.6567, 0.7651], ["O", 0.4999, 0.6352, 0.5073], ["O", 0.9885, 0.0149, 0.2244], ["O", 0.6295, 0.7155, 0.2679], ["O", 0.3924, 0.0023, 0.4644], ["O", 0.6699, 0.9467, 0.2894], ["Si", 0.5478, 0.8021, 0.5988], ["O", 0.7851, 0.7265, 0.6754], ["O", 0.3722, 0.0072, 0.255], ["O", 0.6463, 0.5321, 0.5413], ["Al", 0.5391, 0.8031, 0.2639], ["O", 0.5116, 0.9532, 0.3562], ["O", 0.5918, 0.8997, 0.5559], ["O", 0.7902, 0.4746, 0.4858], ["Si", 0.8847, 0.9357, 0.5331], ["O", 0.906, 0.5389, 0.6403], ["Al", 0.0084, 0.679, 0.2453], ["Al", 0.271, 0.6121, 0.7543], ["O", 0.9667, 0.8409, 0.7409], ["O", 0.4555, 0.1786, 0.5324], ["Si", 0.776, 0.568, 0.3627], ["O", 0.2078, 0.4692, 0.6287], ["O", 0.3918, 0.7177, 0.6099], ["O", 0.7354, 0.0935, 0.6964], ["O", 0.9098, 0.6341, 0.5591], ["Si", 0.9281, 1.0, 0.866], ["O", 0.4521, 0.2599, 0.6184], ["O", 0.1744, 0.6194, 0.3556], ["Si", 0.3512, 0.6173, 0.4966], ["O", 0.4123, 0.1779, 0.3257], ["Al", 0.9624, 0.2162, 0.4872], ["O", 0.6202, 0.7051, 0.5898], ["O", 0.1488, 0.0996, 0.7496], ["O", 0.9298, 0.5942, 0.362], ["Al", 0.6631, 0.998, 0.5076], ["Si", 0.2972, 0.0402, 0.3045], ["O", 0.7936, 0.2895, 0.8511], ["O", 0.4779, 0.8843, 0.6963], ["O", 0.1685, 0.0601, 0.661], ["O", 0.6259, 0.1884, 0.2851], ["O", 0.0054, 0.2571, 0.6658], ["O", 0.8227, 0.599, 0.2284], ["O", 0.1174, 0.246, 0.5008], ["O", 0.6734, 0.4409, 0.8376], ["O", 0.1745, 0.059, 0.2872], ["Al", 0.7704, 0.2235, 0.7439], ["Si", 0.0165, 0.5368, 0.335], ["Si", 0.061, 0.9582, 0.7788], ["Si", 0.5219, 0.0287, 0.8615], ["O", 0.7518, 0.1232, 0.3675], ["O", 0.5317, 0.1748, 0.8514], ["Si", 0.5059, 0.2545, 0.6703], ["O", 0.8552, 0.5761, 0.7251], ["O", 0.2272, 0.7207, 0.7744], ["O", 0.2439, 0.1869, 0.5617], ["O", 0.1644, 0.7453, 0.2177], ["O", 0.2675, 0.1388, 0.4726], ["Si", 0.1909, 0.9414, 0.6397], ["O", 0.9971, 0.8098, 0.2682], ["Al", 0.6415, 0.0691, 0.3149], ["Al", 0.6724, 0.3945, 0.4239], ["O", 0.4231, 0.623, 0.7657], ["O", 0.68, 0.8323, 0.3742], ["Si", 0.1678, 0.1424, 0.5117], ["Si", 0.004, 0.6565, 0.6049], ["O", 0.6485, 0.3945, 0.6745], ["Al", 0.3363, 0.8164, 0.3455], ["Al", 0.2819, 0.8788, 0.7981], ["O", 0.065, 0.5576, 0.4498], ["Si", 0.6656, 0.2983, 0.8273], ["O", 0.7974, 0.3367, 0.4222], ["Al", 0.5909, 0.7077, 0.7639], ["H", 0.4706, 0.0764, 0.2558], ["H", 0.0631, 0.0557, 0.203], ["H", 0.5191, 0.881, 0.1839], ["H", 0.7795, 0.5096, 0.2147], ["H", 0.796, 0.7988, 0.8994], ["H", 0.1232, 0.0148, 0.8858], ["H", 0.5945, 0.9706, 0.9237], ["H", 0.6927, 0.5022, 0.8117]]}, "definitions": "The barrier for holes is the channel's valence edge less the insulator's, and that for electrons is the insulator's conduction edge less the channel's. By our own rule, the glass's valence edge passes over one filled level for every 20 anions, which in oxides usually puts it 0.2 to 0.7 eV under the highest, and with nitrogen can put it further. Its conduction edge passes over up to as many empty levels that are spread over fewer than ten atoms.", "run_times": ["r²SCAN and HSE06 on the channel in our DFT code, 2 runs (3 to 12 atoms): 24 to 45 s each on 16 vCPUs (AMD EPYC, Intel Xeon).", "melt, quench and vibrations of the glass with PET-MAD, 6 runs (112 atoms): 2,626 to 3,510 s each on 4 vCPUs (AMD EPYC).", "r²SCAN relaxation of the glass in our DFT code, 6 runs (112 atoms): 91 to 248 s each on 16 vCPUs (AMD EPYC, Intel Xeon).", "levels of the glass in our DFT code, once with HSE06 and twice with dielectric-dependent PBE0, 6 runs (112 atoms): 170 to 353 s each on 16 vCPUs (AMD EPYC, Intel Xeon).", "melt and quench of the film with PET-MAD, 16 runs (152 atoms): 1,633 to 2,027 s each on 4 vCPUs (AMD EPYC).", "relaxation of the sheet on the film with PET-MAD and D3, 16 runs (188 atoms): 187 to 802 s each on 4 vCPUs (AMD EPYC, Intel Xeon).", "r²SCAN+rVV10 relaxation of the stack in our DFT code, 16 runs (188 atoms): 64 to 262 s each on 16 vCPUs (AMD EPYC, Intel Xeon)."]}